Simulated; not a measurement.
{"formula": "La3BiO4Cl4", "space_group": "Amm2", "property": "electric field gradients and quadrupole couplings", "method": {"name": "r²SCAN", "program": "dft", "known_error": "In our tests on 74 crystals, 83 quadrupole couplings of various elements lay typically 10% from the measured ones, and within 25% four times in five, though small ones can be far off."}, "notes": ["The gradients are for atoms at rest. Vzz is the tensor's principal value of largest size. A coupling is the size of eQVzz/h, for the isotope's tabulated quadrupole moment Q (Stone, IAEA, INDC(NDS)-0833, 2021, and for Bi arXiv:2503.19488). A site's number counts its element's sites in the structure's order. The gradients are calculated with harder PAW data than usual, which can change the gradients at elements other than Bi by about a tenth.", "Spin–orbit coupling is left out, which can move the gradients at and beside Bi. In our tests it moved some heavy elements' by next to nothing, and Bi's in Bi₂Se₃ by over half.", "The remaining notes are on the crystal's structure and ground state.", "With spin–orbit coupling a gap in r²SCAN is usually too narrow, so it needn't be nearer the real one than the gap without."], "caution": "Some of these results are doubtful; see the notes after them.", "values": {"sites": {"La1": {"Vzz_1e21_V_per_m2": 6.71, "asymmetry": 0.81, "isotope": "139La", "quadrupole_coupling_size_MHz": 33.4, "highest_NQR_line_MHz": 6.66}, "La2": {"Vzz_1e21_V_per_m2": 2.82, "asymmetry": 0.1, "isotope": "139La", "quadrupole_coupling_size_MHz": 14.0, "highest_NQR_line_MHz": 3.01}, "Bi": {"Vzz_1e21_V_per_m2": 17.0, "asymmetry": 0.98, "isotope": "209Bi", "quadrupole_coupling_size_MHz": 173, "highest_NQR_line_MHz": 26.5}, "O1": {"Vzz_1e21_V_per_m2": 0.37, "asymmetry": 0.74, "isotope": "17O", "quadrupole_coupling_size_MHz": 0.228, "highest_NQR_line_MHz": 0.063}, "O2": {"Vzz_1e21_V_per_m2": 5.59, "asymmetry": 0.73, "isotope": "17O", "quadrupole_coupling_size_MHz": 3.46, "highest_NQR_line_MHz": 0.957}, "O3": {"Vzz_1e21_V_per_m2": 4.78, "asymmetry": 0.26, "isotope": "17O", "quadrupole_coupling_size_MHz": 2.96, "highest_NQR_line_MHz": 0.876}, "Cl1": {"Vzz_1e21_V_per_m2": -3.42, "asymmetry": 0.04, "isotope": "35Cl", "quadrupole_coupling_size_MHz": 6.75, "highest_NQR_line_MHz": 3.38}, "Cl2": {"Vzz_1e21_V_per_m2": -1.29, "asymmetry": 0.03, "isotope": "35Cl", "quadrupole_coupling_size_MHz": 2.55, "highest_NQR_line_MHz": 1.27}, "Cl3": {"Vzz_1e21_V_per_m2": -1.0, "asymmetry": 0.95, "isotope": "35Cl", "quadrupole_coupling_size_MHz": 1.97, "highest_NQR_line_MHz": 1.13}}}, "structure": {"cell": {"a": 4.069, "b": 8.121, "c": 14.176}, "sites": [["La", "2a", 0, 0, 0], ["La", "4e", 0.5, 0.247, 0.1807], ["Bi", "2a", 0, 0, 0.5146], ["O", "2b", 0.5, 0, 0.09], ["O", "2b", 0.5, 0, 0.5901], ["O", "4d", 0, 0.2411, 0.591], ["Cl", "2a", 0, 0, 0.2673], ["Cl", "2a", 0, 0, 0.7707], ["Cl", "4e", 0.5, 0.2394, 0.9048]], "relaxed_in": "r²SCAN", "starting_structure": "a calculated one, made by putting other elements into a structure from the Materials Project or the Crystallography Open Database and relaxing it with the learned potential PET-OMat"}, "ground_state": {"method": "r²SCAN", "program": "dft", "energy_above_hull_meV_per_atom": 6, "magnetic_order": "none"}, "notes_on_the_results": {"notes": ["By Löwdin's projections, Bi's p orbital along the axis of Vzz holds 0.52 electrons, and the two across it 0.57 each on average. These counts move charge from anions to cations, so they compare only between sites with like neighbours, and to about 0.03 electron. In our tests an imbalance of under 0.2 electron followed the gradient poorly.", "Where the asymmetry is near 1, Vzz's sign and axis say little.", "The remaining notes are on the crystal's structure and ground state.", "The crystal lies 6 meV per atom above another structure of this formula, one from our own calculations in space group P-1.", "Without spin–orbit coupling, a wide gap in r²SCAN of an oxide of Bi is typically within about 10% of the measured edge of absorption."]}, "run_times": {"this_property": ["r²SCAN single point with electric field gradients (12 atoms, 168 k-points, 800 eV cutoff): 72 s on 4 vCPUs (Intel Xeon).", "r²SCAN single point (12 atoms, 168 k-points): 33 s on 4 vCPUs (Intel Xeon).", "Together these used 7.0 vCPU-minutes."]}}